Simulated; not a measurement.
{"formula": "V2IrC", "space_group": "R3m", "property": "orbital make-up of the electronic states", "method": {"name": "r²SCAN, with Löwdin's projections of the states", "program": "our DFT code", "known_error": "In our tests on 61 crystals, our DFT code and VASP agreed within 0.05 eV on a centre and 1 point on a share nine times in ten, but another choice of orbitals often changes a share by 10 to 60% of itself, and typically moves a centre by 0.1 eV, or by 0.3 for an early metal's d and 0.7 for a metal's p."}, "notes": ["Our DFT code projects the states on free atoms' orbitals, made orthogonal by Löwdin's method, and our own script averages over energy, so counts and shares are approximate.", "A shell's centre is the mean energy of the middle 80% of its filled states, over all its element's atoms, and its marks are the means around their 10% and 90% points. Its count includes its share of the bonds, so a formally empty shell has one too.", "Energies are from the Fermi level, and states are counted down to −12 eV, or −17 for V 3d and C 2p. A shell may have gaps between its marks, so its centre is a mean and needn't be a level. Weight in a distant band can pull a mark far out, and the centre too.", "Densities of states are of both spins, and are converged to about 5%, except beside narrow peaks and in dips. Those at the Fermi level are averaged over about 0.1 eV, so beside a steep edge they take in its tail.", "The rest of the states lies in shells that aren't named, such as most elements' outer s, or in no orbital, as between the atoms. Most metals' empty p shells aren't projected on, so their neighbours' counts and shares take in part of that weight.", "These states are calculated without spin–orbit coupling, which would split Ir 5d."], "structure": {"cell": {"a": 2.837, "c": 19.59}, "sites": [["V", "3a", 0, 0, 0], ["V", "3a", 0, 0, 0.2172], ["Ir", "3a", 0, 0, 0.4403], ["C", "3a", 0, 0, 0.6085]], "relaxed_in": "r²SCAN", "starting_structure": "a calculated one from the Alexandria database"}, "values": {"filled_shells": {"V 3d": {"electrons_per_atom": 3.9, "centre_eV": -2.82, "lower_mark_eV": -6.6, "upper_mark_eV": -0.4}, "Ir 5d": {"electrons_per_atom": 7.8, "centre_eV": -3.39, "lower_mark_eV": -5.4, "upper_mark_eV": -1.3}, "C 2p": {"electrons_per_atom": 3.3, "centre_eV": -4.74, "lower_mark_eV": -6.5, "upper_mark_eV": -3.0}}, "states_at_the_fermi_level_per_eV_per_atom": 0.43, "mean_states_per_eV_per_atom_in_ranges_from_the_fermi_level": {"−1.5 to 0 eV": 0.7, "−0.3 to 0 eV": 0.65, "0 to 0.3 eV": 0.42, "0 to 1.5 eV": 0.83}, "shares_at_the_fermi_level_percent": {"V 3d": 65, "Ir 5d": 24, "C 2p": 3, "the rest": 8}, "states_at_the_fermi_level_per_eV_per_atom_of_its_element": {"V 3d": 0.56, "Ir 5d": 0.4, "C 2p": 0.05}}, "ground_state": {"method": "r²SCAN", "program": "our DFT code", "energy_above_hull_meV_per_atom": 28, "magnetic_order": "none"}, "notes_on_the_results": {"notes": ["Within 1.5 eV of the Fermi level the density of states, per eV and atom and averaged over about 0.1 eV, is highest (1.30) at +1.40 eV. Within 1.5 eV of the Fermi level it is lowest (0.37) at +0.10 eV."]}, "run_times": {"this_property": ["Our DFT code, r²SCAN single point with density of states (4 atoms, 14×14×14 k-mesh, 27×27×27 k-mesh for the density of states): 24 s on 16 vCPUs (Intel Xeon)."]}}